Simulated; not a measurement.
{"formula": "Y2Ru12Si7", "space_group": "P-6", "property": "electric field gradients and quadrupole couplings", "method": {"name": "r²SCAN", "program": "dft", "known_error": "In our tests on 74 crystals, 83 quadrupole couplings of various elements lay typically 10% from the measured ones, and within 25% four times in five, though small ones can be far off."}, "notes": ["The gradients are for atoms at rest. Vzz is the tensor's principal value of largest size. A coupling is the size of eQVzz/h, for the isotope's tabulated quadrupole moment Q (Stone, IAEA, INDC(NDS)-0833, 2021). A site's number counts its element's sites in the structure's order."], "caution": "Some of these results are doubtful; see the notes after them.", "structure": {"cell": {"a": 9.531, "c": 3.929}, "sites": [["Y", "1a", 0, 0, 0], ["Y", "1d", "1/3", "2/3", 0.5], ["Ru", "3j", 0.0966, 0.3901, 0], ["Ru", "3j", 0.3907, 0.2091, 0], ["Ru", "3k", 0.0498, 0.7644, 0.5], ["Ru", "3k", 0.5566, 0.1257, 0.5], ["Si", "1e", "2/3", "1/3", 0], ["Si", "3j", 0.0721, 0.6245, 0], ["Si", "3k", 0.2699, 0.0423, 0.5]], "relaxed_in": "r²SCAN", "starting_structure": "a calculated one from the Alexandria database"}, "values": {"sites": {"Y1": {"Vzz_1e21_V_per_m2": 1.54, "asymmetry": 0.0}, "Y2": {"Vzz_1e21_V_per_m2": -1.15, "asymmetry": 0.0}, "Ru1": {"Vzz_1e21_V_per_m2": 3.83, "asymmetry": 0.5, "Vzz_axis": "at right angles to c", "isotope": "101Ru", "quadrupole_coupling_size_MHz": 42.6, "highest_NQR_line_MHz": 12.2}, "Ru2": {"Vzz_1e21_V_per_m2": 3.73, "asymmetry": 0.85, "Vzz_axis": "at right angles to c", "isotope": "101Ru", "quadrupole_coupling_size_MHz": 41.5, "highest_NQR_line_MHz": 11.3}, "Ru3": {"Vzz_1e21_V_per_m2": 6.48, "asymmetry": 0.77, "Vzz_axis": "at right angles to c", "isotope": "101Ru", "quadrupole_coupling_size_MHz": 72.1, "highest_NQR_line_MHz": 19.8}, "Ru4": {"Vzz_1e21_V_per_m2": -7.59, "asymmetry": 0.83, "Vzz_axis": "at right angles to c", "isotope": "101Ru", "quadrupole_coupling_size_MHz": 84.4, "highest_NQR_line_MHz": 22.9}, "Si1": {"Vzz_1e21_V_per_m2": 2.53, "asymmetry": 0.0}, "Si2": {"Vzz_1e21_V_per_m2": -2.07, "asymmetry": 0.97}, "Si3": {"Vzz_1e21_V_per_m2": 1.24, "asymmetry": 0.51}}}, "ground_state": {"method": "r²SCAN", "program": "dft", "energy_above_hull_meV_per_atom": 40, "magnetic_order": "none"}, "notes_on_the_results": {"notes": ["By Löwdin's projections, Ru1's d orbitals hold 7.47 electrons, and dxy + dx²−y² − (dxz + dyz)/2 − dz² is +0.05, with z along the axis of Vzz; Ru3's d orbitals hold 7.44 electrons, and dxy + dx²−y² − (dxz + dyz)/2 − dz² is −0.10, with z along the axis of Vzz; Ru4's d orbitals hold 7.35 electrons, and dxy + dx²−y² − (dxz + dyz)/2 − dz² is −0.05, with z along the axis of Vzz. These counts move charge from anions to cations, so they compare only between sites with like neighbours, and to about 0.03 electron. A positive imbalance makes Vzz more positive, but uneven p orbitals, which aren't counted, often outweigh it.", "At Y1, Y2, Si1, Si2 and Si3, a coarser mesh of k-points may change the gradient by up to a quarter, or by 0.04 × 10²¹ V/m² where it is small.", "Where the asymmetry is near 1, Vzz's sign and axis say little."]}, "run_times": {"this_property": ["r²SCAN single point with electric field gradients, 2 runs (21 atoms): 30 s (351 k-points) and 59 s (784 k-points) on 16 vCPUs (Intel Xeon).", "r²SCAN single point (21 atoms, 351 k-points): 45 s on 16 vCPUs (Intel Xeon).", "Together these used 36 vCPU-minutes."]}}